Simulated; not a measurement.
{"formula": "PbMnH2Cl8", "space_group": "C2/m", "property": "refractive index and optical absorption", "method": {"name": "r²SCAN+U+rVV10 by independent particles, moved to HSE06's gap, without excitons, local fields, phonons or spin–orbit coupling", "program": "dft", "known_error": "We have no test on magnets, and in our tests on 54 other crystals with direct gaps over 1.2 eV, it missed the refractive index measured below the gap by 3% on average."}, "notes": ["In a magnet one shift for all transitions is crude, and those within an ion's own shell, which colour many such crystals, are missing. Local fields would lower the index and the absorption most for light polarised perpendicular to its chains. If p, d or f levels of Pb form a band edge, spin–orbit coupling mixes them, which can brighten a weak or forbidden transition, though not one that parity forbids, and can shrink the spread between polarisations.", "The onsets share the error of HSE06's gap. In our tests on 44 magnetic insulators of 3d metals, HSE06 missed the measured gap, mostly an edge of absorption, by 0.7 eV on average, and was usually too wide.", "The remaining notes are on the crystal's structure and ground state.", "In our tests on five chlorides and bromides, the gap in r²SCAN with a U was up to 1.5 eV too narrow.", "r²SCAN+U+rVV10 can choose the wrong magnetic order, or give one to a crystal that really has none."], "caution": "Some of these results are doubtful; see the notes after them.", "structure": {"cell": {"a": 10.005, "b": 7.105, "c": 7.83, "beta": 96.49}, "sites": [["Pb", "2a", 0, 0, 0], ["Mn", "2c", 0, 0, 0.5], ["H", "4i", 0.2679, 0, 0.7784], ["Cl", "4i", 0.2284, 0, 0.5311], ["Cl", "4i", 0.2961, 0, 0.9529], ["Cl", "8j", 0.0025, 0.2336, 0.7035]], "relaxed_in": "r²SCAN+U+rVV10 (U = 1.7 eV on Mn)", "starting_structure": "a calculated one from the Alexandria database"}, "values": {"refractive_index_at_long_wavelengths": 2.08, "electronic_permittivity": 4.33, "refractive_index_at_589_nm": 2.3, "refractive_index_at_589_nm_by_polarisation": {"nearly perpendicular to the ac plane": 2.15, "at 24° from a": 2.31, "at 30° from c": 2.42}, "birefringence_at_long_wavelengths": 0.19, "birefringence_at_589_nm": 0.263, "abbe_number": null, "onset_of_direct_absorption_at_1_per_μm_eV": 1.83, "onset_above_band_gap_eV": 0.02, "onset_of_direct_absorption_at_10_per_μm_eV": 2.59, "direct_absorption_at_589_nm_per_μm": 1.3, "efficiency_of_an_ideal_solar_cell_0.5_μm_thick_by_direct_absorption_percent": 24.3}, "ground_state": {"method": "r²SCAN+U+rVV10", "program": "dft", "energy_above_hull_meV_per_atom": 54, "magnetic_order": "antiferromagnetic"}, "notes_on_the_results": {"notes": ["Every transition is moved up by 0.76 eV, which makes the least direct gap 1.81 eV, as in HSE06. That is also its band gap, to within 0.02 eV.", "The transition across r²SCAN+U+rVV10's least direct gap is weak: its Kane energy 2|p|²/m is 0.03 eV, as a mean over polarisations. The first transition at that point whose mean Kane energy is 1 eV or more lies 2.78 eV higher.", "Some polarisation reaches 1 per μm at 1.81 eV, and at 2.20 eV all of them do, a spread of 0.39 eV. The first polarisation lies at 32° from a and the last nearly perpendicular to the bc plane, 47° apart. In between, the strongest absorption falls back to 2.0 per μm, at 2.09 eV.", "Up to 9 eV, the mean ε₂, smoothed by 0.1 eV, has 5 peaks, of which the lowest in energy and the most prominent are 2.3 at 2.7 eV, 3.7 at 4.8 eV, 4.6 at 6.9 eV and 3.2 at 8.4 eV.", "Light of 589 nm lies above the direct gap, so the index there is the real part of a complex one, which we haven't tested and which can change fast with the wavelength. The mean index rises by 0.2698 from 656 to 486 nm, for an Abbe number of 4.8, which doesn't count, since the crystal absorbs at or near those wavelengths.", "Sunlight (AM1.5G) offers 19.5 mA/cm² above the band gap of 1.80 eV, of which a film 500 nm thick on a mirror, with no reflection at its front, absorbs 17.6. With only the radiative loss of a perfect absorber with that gap, a film's efficiency would be 24.3%.", "The remaining notes are on the crystal's structure and ground state.", "The crystal's relaxation began in space group P-1 with 12 atoms in the primitive cell, and ended within 0.03 Å of the higher symmetry of space group C2/m."]}, "run_times": {"this_property": ["HSE06 single point with band energies (24 atoms, 18 k-points, bands at 10 k-points, spin-polarised): 89 s on 32 vCPUs (Intel Xeon).", "r²SCAN+U+rVV10 single point with independent-particle optics (24 atoms, 72 k-points, 36-point k-mesh for the optics, 200 bands, k·p interpolation between the k-points, spin-polarised): 2.1 min on 16 vCPUs (Intel Xeon).", "r²SCAN+U+rVV10 single point with independent-particle optics (24 atoms, 72 k-points, 1 k-point for the optics, 45 empty bands, spin-polarised): 1.8 min on 16 vCPUs (Intel Xeon).", "Together these used 1.9 vCPU-hours."]}}